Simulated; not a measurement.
{"formula": "Zr2As", "space_group": "I4/mmm", "property": "plasma frequency and Fermi velocity", "method": {"name": "r²SCAN", "program": "The DFT code and BoltzTraP2 26.3.1", "known_error": "In our tests on 28 metals, its plasma frequencies missed the measured ones by 13% in the median and were mostly too high, most of all in the magnets Fe and FeSn, at 1.7 and 2.6 times the measured."}, "notes": ["BoltzTraP2 interpolated the bands from 1066 irreducible k-points. The sums over the Fermi surface are at 300 K, without spin–orbit coupling. The plasma frequency is Drude's, unscreened. All electrons are taken to have one mean free path λ, which isn't calculated. Correlations that make electrons heavier are left out."], "caution": "The crystal's structure or ground state is in some doubt; see the notes after the results.", "structure": {"cell": {"a": 3.942, "c": 15.228}, "sites": [["Zr", "4c", 0, 0.5, 0], ["Zr", "4e", 0, 0, 0.1793], ["As", "4e", 0, 0, 0.3621]], "relaxed_in": "r²SCAN", "starting_structure": "a calculated one from the Alexandria database"}, "values": {"plasma_frequency_eV": 3.87, "rms_fermi_velocity_1e5_m_per_s": 4.29, "resistivity_times_mean_free_path_1e-16_ohm_m2": 15.5, "lowest_plasma_frequency_eV": 2.81, "highest_plasma_frequency_eV": 4.31, "resistivity_times_mean_free_path_along_best_axis_1e-16_ohm_m2": 13.0, "resistivity_times_mean_free_path_along_worst_axis_1e-16_ohm_m2": 25.3}, "ground_state": {"method": "r²SCAN", "program": "dft", "energy_above_hull_meV_per_atom": 43, "magnetic_order": "none"}, "notes_on_the_results": {"notes": ["The plasma frequency is 4.31 eV in the ab plane and 2.81 along c, with a root mean square of 3.87. On their own k-mesh, these sums have 0.62 states per eV and atom at the Fermi level.", "The resistivity times λ is 13.0 × 10⁻¹⁶ Ω m² in the ab plane and 25.3 along c, with a harmonic mean of 15.5.", "The remaining notes are on the crystal's structure and ground state.", "Another structure of this formula, one built by analogy with a form of Hf₂As, in space group Pnnm, lies 41 meV per atom below the crystal."]}, "run_times": {"this_property": ["r²SCAN single point with band energies, 2 runs (6 atoms, 400 k-points): 23 s (bands at 65 k-points) and 33 s (bands at 161 k-points) on 4 vCPUs (Intel Xeon).", "r²SCAN single point with band energies, 5 runs (6 atoms, 400 k-points): from 6 s (bands at 387 k-points) to 15 s (bands at 320 k-points) on 16 vCPUs, summing to 51 s.", "BoltzTraP2, band interpolation and Boltzmann transport, 4 runs (6 atoms, 5 bands): from 4 s (65 irreducible k-points) to 8 s (1,066 irreducible k-points) on 4 vCPUs (AMD EPYC), summing to 20 s.", "Together these used 19 vCPU-minutes."]}}